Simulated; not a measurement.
{"formula": "RbAtCl4", "space_group": "I4/mcm", "property": "electric field gradients and quadrupole couplings", "method": {"name": "r²SCAN+rVV10", "program": "dft", "known_error": "In our tests on 74 crystals, 83 quadrupole couplings of various elements lay typically 10% from the measured ones, and within 25% four times in five, though small ones can be far off."}, "notes": ["The gradients are for atoms at rest. Vzz is the tensor's principal value of largest size. A coupling is the size of eQVzz/h, for the isotope's tabulated quadrupole moment Q (Stone, IAEA, INDC(NDS)-0833, 2021).", "Spin–orbit coupling is left out, which can move the gradients at and beside At. In our tests it moved some heavy elements' by next to nothing, and Bi's in Bi₂Se₃ by over half.", "We haven't compared a gradient at At with measurement, so the known error doesn't cover it.", "The remaining notes are on the crystal's structure and ground state.", "Nearly all the compounds of At from which the hull is built are copies of like elements' compounds, so a missing competing phase is likelier than usual.", "Spin–orbit coupling, left out unless a result names it, is strong in At. In our r²SCAN tests it raised four astatides' formation energies by 0.2 eV per At atom, lowered KAtF₄'s by as much, and narrowed the astatides' gaps by up to 0.9 eV.", "The gap of a halide in r²SCAN+rVV10 is typically 25 to 35% too narrow, by our tests."], "structure": {"cell": {"a": 7.653, "c": 13.932}, "sites": [["Rb", "4a", 0, 0, 0.25], ["At", "4d", 0, 0.5, 0], ["Cl", "16l", 0.1704, 0.6704, 0.1299]], "relaxed_in": "r²SCAN+rVV10", "starting_structure": "a guess, made by putting other elements into another crystal's structure, with its cell estimated from like compounds, by learned potentials and a fit to DFT's volumes"}, "values": {"sites": {"Rb": {"Vzz_1e21_V_per_m2": 1.11, "asymmetry": 0.0, "isotope": "87Rb", "quadrupole_coupling_size_MHz": 3.58, "highest_NQR_line_MHz": 1.79}, "At": {"Vzz_1e21_V_per_m2": -417, "asymmetry": 0.0}, "Cl": {"Vzz_1e21_V_per_m2": 21.1, "asymmetry": 0.05, "Vzz_axis": "towards a neighbouring At", "isotope": "35Cl", "quadrupole_coupling_size_MHz": 41.6, "highest_NQR_line_MHz": 20.8}}}, "ground_state": {"method": "r²SCAN+rVV10", "program": "dft", "energy_above_hull_meV_per_atom": 0, "magnetic_order": "none"}, "notes_on_the_results": {"notes": ["Among the atoms of Cl, Vzz lies along 4 different directions.", "By Löwdin's projections, Cl's p orbital along the axis of Vzz holds 1.58 electrons, and the two across it 1.96 each on average. These counts move charge from anions to cations, so they compare only between sites with like neighbours, and to about 0.03 electron. In our tests such counts followed large changes of a gradient, but not always those of about 10%."]}, "run_times": {"this_property": ["r²SCAN+rVV10 single point with electric field gradients (12 atoms, 5×5×5 k-mesh): 47 s on 4 vCPUs (Intel Xeon).", "r²SCAN+rVV10 single point (12 atoms, 5×5×5 k-mesh): 67 s on 4 vCPUs (Intel Xeon).", "Together these used 7.6 vCPU-minutes."]}}